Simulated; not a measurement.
{"formula": "NaSm2IrO6", "space_group": "P2_1/c", "property": "lattice thermal conductivity", "of": {"temperature_K": 300}, "method": {"name": "the phonons' Boltzmann equation with three-phonon, four-phonon and isotope scattering but none by spins, and wave-like tunnelling between branches, on forces from r²SCAN", "program": "Our DFT code, phono3py 4.13 and FourPhonon 1.3, with our own scripts for the force constants", "known_error": "Our test against measurement left out runs that failed such a check."}, "notes": ["The forces are those of the antiferromagnetic state that was calculated, at 0 K. Heat that the spins carry is left out, and so is their scattering of phonons. That scattering would lower the lattice's part, above all where the spins are disordered. In our test at 300 K, MnF₂, MnO and MnTe, and NiO and Fe₂O₃ with a U, came out at 0.7 to 1.4 times their measured conductivities, but Cr₂O₃ at 3.4 times.", "The 4f levels of Sm, which scatter phonons and hold heat in a real crystal, are left out.", "Wavevectors q are in the reciprocal axes of the conventional cell.", "Our tests of these vibrations against measurement had no crystal with a partly filled 4f shell in the core.", "The values leave out spin–orbit coupling.", "The remaining notes are on the crystal's structure and ground state.", "Sm is calculated as trivalent, with its 4f electrons held in the core, so their moment and levels are left out. Its PAW file is pslibrary's, regenerated with an added f projector that was set by agreement with VASP.", "Sm's empty 4f level may really lie below the conduction band, and narrow the gap.", "The ground state's values with spin–orbit coupling are our DFT code's without it, plus the changes that VASP finds in r²SCAN, since our DFT code can't add it with our PAW files that hold 4f electrons in the core.", "The magnetic orders were compared without spin–orbit coupling, which is strong on Ir, and can change which is lowest.", "r²SCAN can choose the wrong magnetic order, or give one to a crystal that really has none."], "caution": "Some of these results are doubtful; see the notes after them.", "structure": {"cell": {"a": 5.448, "b": 5.865, "c": 9.416, "beta": 123.02}, "sites": [["Na", "2a", 0, 0, 0], ["Sm", "4e", 0.2219, 0.0755, 0.7432], ["Ir", "2d", 0.5, 0, 0.5], ["O", "4e", 0.1446, 0.1739, 0.4447], ["O", "4e", 0.2752, 0.7203, 0.4319], ["O", "4e", 0.3878, 0.0523, 0.2633]], "relaxed_in": "r²SCAN", "starting_structure": "a measured one from the Crystallography Open Database"}, "values": {"conductivity_W_per_m_K": null}, "ground_state": {"method": "r²SCAN", "program": "our DFT code", "energy_above_hull_meV_per_atom": 5, "magnetic_order_without_4f_moments": "antiferromagnetic"}, "notes_on_the_results": {"notes": ["The conductivity isn't settled, since the fitted force constants miss the cubic forces by 30.5%, where the limit is 25%. That is a failure of the fit, which in a magnet or a metal can come of the electrons changing their state as the atoms move.", "The solution itself came to 2.51 W/(m K), as a mean over directions. That and the figures below may be far off, and count as no values. The force constants were fitted to the forces in 36 randomly displaced supercells, with Born charges found by perturbation theory in our DFT code with PBEsol+U, on the crystal as relaxed in that, with a U of 2.5 eV on Ir.", "By direction, the solution came to 2.49 W/(m K) along a, 2.97 along b and 2.23 along c, and its principal values are 2.06, 2.49 and 2.97. The lowest lies 5° from the normal to a and b.", "The heat capacity is 2.63 MJ/(m³ K). In displacements as large as classical thermal motion's, the cubic forces are 17% of the harmonic ones. The strongest bonds set that figure, which says little of a loosely held atom. Over all the modes, most of which carry little heat, the phonons' widths are on average 3.3% of their frequencies. Four-phonon collisions make 7% of the scattering of those that carry the heat.", "Half of the heat is carried by phonons below 45 cm⁻¹, and nine tenths below 228, in a spectrum that reaches 689. Half is carried by free paths of over 30 nm, in modes that hold 0.43% of the heat capacity. Half is carried by phonons that are faster than 2.3 km/s, and half by those that live longer than 9.6 ps. These medians follow whichever modes still carry the heat, so more scattering can raise them.", "By frequency, in steps of 50 cm⁻¹ from zero, the shares of the heat are 54, 27, 6, 2, 1, 1, 2, 1 and 1%, with 4% above 450. By branch, counted from the lowest at each wavevector, the first 6 carry 21, 22, 30, 3, 2 and 1%, and the other 54 together 21%.", "These are the 8 modes with the largest shares of the heat on this mesh of 315 wavevectors, each with its number of equivalent wavevectors, its frequency, speed and lifetime, and their joint share: branch 3 at q = (0, 1/7, 0), ×2, 42 cm⁻¹, 5.0 km/s, 30 ps, 7.0%; branch 3 at q = (1/9, 0, 0), ×2, 39 cm⁻¹, 4.5 km/s, 30 ps, 5.1%; branch 3 at q = (1/9, 0, −1/5), ×2, 37 cm⁻¹, 4.5 km/s, 21 ps, 3.6%; branch 3 at q = (0, 1/7, 1/5), ×4, 58 cm⁻¹, 4.1 km/s, 11 ps, 2.8%; branch 1 at q = (1/9, 1/7, 0), ×4, 27 cm⁻¹, 2.4 km/s, 33 ps, 2.8%; branch 3 at q = (1/9, 1/7, −1/5), ×4, 58 cm⁻¹, 4.7 km/s, 8.2 ps, 2.8%; branch 3 at q = (1/9, 1/7, 0), ×4, 56 cm⁻¹, 4.2 km/s, 10 ps, 2.7%; branch 3 at q = (0, 0, 1/5), ×2, 40 cm⁻¹, 4.3 km/s, 14 ps, 2.2%. The modes nearest Γ also stand for the longer waves that the mesh misses, so their shares, and those of the lowest frequencies, depend on the mesh.", "It would be 7% higher without four-phonon scattering, the same with one isotope of each element, and 1% lower by relaxation times, which treat every collision as resisting the flow. Tunnelling between modes gives 14% of it, or 0.36 W/(m K), which is left out of the shares of the heat above. Our own correction for the longest sound waves, which phono3py's mesh samples poorly, gives 17% of the conductivity. In grains of 100 nm, whose walls scatter every phonon, it is 1.90 W/(m K), or 76% as much. That includes 0.36 W/(m K) of tunnelling, which was calculated again with the walls' scattering added to the modes' widths. Of the heat in those grains, tunnelling aside, half is carried below 57 cm⁻¹ and nine tenths below 318, and the lowest three branches carry 64%. With tunnelling, the conductivity within such a grain is 1.88 W/(m K) along a, 2.18 along b and 1.75 along c. Tunnelling isn't calculated again for the mean values without four-phonon scattering and with one isotope of each element, but is held at 0.36 W/(m K).", "By the fitted force constants, the lowest optical mode at Γ is 71 cm⁻¹, with 59% of its kinetic energy on Sm, 27% on Ir and 13% on O; and the lowest mode of the waves that double the cell, at q = (0, 0, 1/2), is 45 cm⁻¹, moving the atoms mostly along a, with 55% of its kinetic energy on Sm, 28% on Ir and 15% on O. A mode can be low because its atoms are heavy, so these shares needn't show which atom is held most loosely.", "A separate calculation of its harmonic spectrum, by frozen waves, found no imaginary mode at its own wavevectors.", "The remaining notes are on the crystal's structure and ground state.", "The ground state's band edges weren't searched for again with spin–orbit coupling, so its gap with that may be too wide.", "Without a U, the gap in r²SCAN of a compound with moments on an open d shell can be several times too narrow.", "By the formula's charges, its Ir has four 5d electrons, and in an octahedron spin–orbit coupling usually leaves such an ion with no moment (J = 0). So the real crystal may well have no moments on Ir, and no order of them. In our tests K₂OsBr₆ and Ba₂YIrO₆ kept their moments even with the coupling, though both are really non-magnetic (Warzanowski et al., doi:10.1103/PhysRevB.108.125120, 2023; and Hammerath et al., arXiv:1707.06027, 2017)."]}, "run_times": {"this_property": ["Drawing of randomly displaced supercells: 3 s on 4 vCPUs (AMD EPYC).", "Our DFT code, r²SCAN single point, 38 runs (spin-polarised): from 2.6 min (120 atoms, 18 k-points) to 13 min (200 atoms, 15 k-points) on 16 vCPUs (AMD EPYC), summing to 4.9 h.", "Our DFT code, r²SCAN single point, 2 runs (200 atoms, 32 k-points, spin-polarised): 13 to 17 min each on 32 vCPUs.", "Our DFT code, PBEsol+U single point, 4 runs (40 atoms, spin-polarised): from 19 s (24 k-points) to 40 s (96 k-points) on 16 vCPUs (AMD EPYC), summing to 1.9 min.", "Our DFT code, PBEsol+U search for the lowest filling of the orbitals (40 atoms, 9 k-points, spin-polarised, light settings): 2.8 min on 4 vCPUs (AMD EPYC).", "Our DFT code, PBEsol+U relaxation (40 atoms, 36 k-points, spin-polarised, 7 steps): 2.5 min on 16 vCPUs (AMD EPYC).", "Our DFT code, PBEsol+U single point with band energies, 2 runs (40 atoms, 80 k-points, spin-polarised): 47 s (bands at 40 k-points) and 91 s (bands at 108 k-points) on 16 vCPUs (AMD EPYC).", "Our DFT code, PBEsol+U DFPT permittivity and Born charges with their ground state (40 atoms, 80 k-points, 96-point k-mesh for the field's response in a reduced basis, spin-polarised): 13 min on 32 vCPUs (Intel Xeon).", "phono3py and FourPhonon, phonon Boltzmann transport with three-phonon scattering and randomly sampled four-phonon processes, after a fit of force constants to given forces (20 atoms, 315 three-phonon q-points): 6.2 min on 16 vCPUs (AMD EPYC).", "Together these used 105 vCPU-hours."]}}